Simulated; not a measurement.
{"formula": "CsRb2CeI8", "space_group": "P2/m", "property": "band gap", "method": {"name": "HSE06, without phonons or spin–orbit coupling", "program": "dft", "known_error": "In our tests HSE06 left no gap in two magnets that are measured to have one of about 1 eV or more."}, "notes": ["The calculation keeps the crystal's symmetry, so it could miss a gap that needs orbitals or charges to order, or atoms to pair.", "The remaining notes are on the crystal's structure and ground state.", "r²SCAN leaves the 4f electron of trivalent Ce at the Fermi level, which can make an insulator a metal. A partly filled 4f shell has several states in r²SCAN, and a calculation can end in one that is up to 0.1 eV per atom above the lowest.", "Without a U, r²SCAN+rVV10 can turn an insulating oxide or halide with moments into a metal.", "r²SCAN+rVV10 can give a metal moments that are too large, or that the real one lacks, and can choose the wrong order."], "caution": "Some of these results are doubtful; see the notes after them.", "structure": {"cell": {"a": 6.585, "b": 8.112, "c": 10.404, "beta": 108.56}, "sites": [["Cs", "1a", 0, 0, 0], ["Rb", "2n", 0.3356, 0.5, 0.6791], ["Ce", "1c", 0, 0, 0.5], ["I", "2m", 0.3759, 0, 0.7625], ["I", "2n", 0.2465, 0.5, 0.0007], ["I", "4o", 0.1855, 0.2588, 0.3624]], "relaxed_in": "r²SCAN+rVV10", "starting_structure": "a calculated one from the Alexandria database"}, "values": {"band_gap_eV": 0.0, "sizes_of_the_largest_moments_within_atomic_spheres_μB": {"Ce": 0.77}}, "ground_state": {"method": "r²SCAN+rVV10", "program": "dft", "energy_above_hull_meV_per_atom": 34, "band_gap_eV": 0.0, "band_gap_with_spin_orbit_eV": 0.0, "magnetic_order": "ferromagnetic", "kind_of_order_is_decided_in_this_method": false}, "notes_on_the_results": {"notes": ["Neither spin has a gap at the Fermi level in HSE06.", "HSE06's state is the lower of two that were found with the d or f orbitals filled differently, by 17 meV per atom.", "HSE06's run for the gap ends with other moments than the ground state's: the net moment per formula unit goes from 0.11 to 0.50 μB.", "The remaining notes are on the crystal's structure and ground state.", "The magnetic order is undecided, since the lowest states are too close to rank with confidence."]}, "run_times": {"this_property": ["HSE06 single point with band energies, 2 runs (12 atoms, 36 k-points, bands at 8 k-points, spin-polarised): 8.2 to 11 min each on 32 vCPUs (AMD EPYC).", "PBEsol+U single point, 3 runs (12 atoms, 6 k-points, spin-polarised): 18 to 82 s each on 4 vCPUs (AMD EPYC), summing to 2.7 min.", "PBEsol+U search for the lowest filling of the orbitals (12 atoms, 6 k-points, spin-polarised, light settings): 29 s on 4 vCPUs (AMD EPYC).", "HSE06 single point with band energies, with its SCF unconverged (12 atoms, 36 k-points, bands at 8 k-points, spin-polarised): 60 s on 32 vCPUs (AMD EPYC).", "Together these used 11 vCPU-hours."]}}